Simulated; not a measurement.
{"formula": "MgHg4Te5", "space_group": "I-4m2", "property": "surface energy and band edges", "of": {"face": "(1 1 10)", "termination": "MgHg4Te5, with MgHg4Te5 at 2.30 Å beneath it as cut"}, "method": {"name": "r²SCAN+rVV10 on a slab, with HSE06 for the band edges that are marked so", "program": "dft", "known_error": "In our tests on ten faces, ionisation energies were on average 0.4 eV off in HSE06 and 0.8 in r²SCAN, and up to 1.1 and 1.7 too low (MgO), and seven faces' affinities 0.3 and 0.4 eV off on average, and up to 0.9 and 1.2; the surface energy is untested."}, "notes": ["The cut breaks 5.3 Hg–Te (2.82 to 2.83 Å) and 1.3 Mg–Te (2.78 Å) bonds per nm², for the two new faces together.", "The slab is bare and stoichiometric. A learned potential (PET-OMat) chose its cut and starting positions, from which r²SCAN+rVV10 relaxed it, with its middle held. A reconstruction may have been missed.", "The remaining notes are on the crystal's structure and ground state.", "With spin–orbit coupling a gap in r²SCAN+rVV10 is usually too narrow, so it needn't be nearer the real one than the gap without."], "caution": "Some of these results are doubtful; see the notes after them.", "structure": {"cell": {"a": 4.612, "c": 32.401}, "sites": [["Mg", "2a", 0, 0, 0], ["Hg", "4e", 0, 0, 0.1996], ["Hg", "4e", 0, 0, 0.401], ["Te", "2c", 0, 0.5, 0.25], ["Te", "4f", 0, 0.5, 0.0481], ["Te", "4f", 0, 0.5, 0.6493]], "relaxed_in": "r²SCAN+rVV10", "starting_structure": "a calculated one from the Materials Project", "slab": {"atoms": 80, "thickness_A": 18.4, "surface_cell": {"a": 6.52, "b": 22.98, "gamma": 90.0}}}, "values": {"surface_energy_J_per_m2": 0.3, "ionisation_energy_eV": 5.19, "electron_affinity_eV": 5.09, "ionisation_energy_hse06_eV": 5.4, "electron_affinity_hse06_eV": 4.91, "gap_at_face_eV": 0.1, "tensile_surface_stress_averaged_over_directions_N_per_m": 0.3, "outer_atoms_move_out_from_slab_middle_A": {"Te": 0.24, "Hg": -0.63, "Mg": -0.6}}, "ground_state": {"method": "r²SCAN+rVV10", "program": "dft", "energy_above_hull_meV_per_atom": 7, "magnetic_order": "none"}, "notes_on_the_results": {"notes": ["The values leave out spin–orbit coupling, which takes the crystal's gap from 0.10 to 0.00 eV, and can move both band edges. If it inverts the bands, the real face may have states that cross the gap.", "The remaining notes are on the crystal's structure and ground state.", "In r²SCAN+rVV10, a gap as narrow as this crystal's is often half the real one, or less."]}, "run_times": {"this_property": ["The learned potential PET-OMat, first guess at the structure, which DFT may not use (10 atoms): 7 s on 4 vCPUs (AMD EPYC).", "The learned potential PET-OMat, screening and relaxations of candidate slabs, 4 runs (at most 128 atoms): from 45 s (1 face) to 5.9 min (14 faces) on 16 vCPUs (AMD EPYC), summing to 8.7 min.", "r²SCAN+rVV10 single point, 17 runs: from 24 s (50 atoms, 3 k-points, cell with vacuum) to 4.4 min (50 atoms, 48 k-points, cell with vacuum) on 16 vCPUs (AMD EPYC), summing to 26 min.", "r²SCAN+rVV10 single point, 2 runs (20 atoms, 9 k-points, cell with vacuum): 42 to 43 s each on 4 vCPUs (AMD EPYC).", "r²SCAN+rVV10 single point (20 atoms, 75 k-points): 4 s on one H100 GPU.", "r²SCAN+rVV10 single point, 4 runs: from 30 s (10 atoms, 112 k-points) to 97 s (20 atoms, 25 k-points, cell with vacuum) on 4 vCPUs, summing to 3.5 min.", "r²SCAN+rVV10 single point, 2 runs (50 atoms, cell with vacuum): 50 s (7 k-points) and 65 s (10 k-points) on 16 vCPUs (AMD EPYC).", "r²SCAN+rVV10 relaxation in a fixed cell, 2 runs (cell with vacuum): 32 s (20 atoms, 16 k-points, 5 steps) and 70 s (50 atoms, 4 k-points, 7 steps) on 16 vCPUs (AMD EPYC).", "r²SCAN+rVV10 relaxation in a fixed cell (50 atoms, 5 k-points, cell with vacuum, 5 steps): 6 s on one H100 GPU.", "r²SCAN+rVV10 relaxation in a fixed cell, 5 runs (cell with vacuum): from 35 s (20 atoms, 16 k-points, 5 steps) to 2.5 min (80 atoms, 5 k-points, 6 steps) on 16 vCPUs, summing to 7.0 min.", "r²SCAN+rVV10 single point with band energies, 4 runs (cell with vacuum): from 74 s (40 atoms, 25 k-points, bands at 13 k-points) to 4.7 min (80 atoms, 7 k-points, bands at 13 k-points) on 16 vCPUs (AMD EPYC), summing to 12 min.", "r²SCAN+rVV10 single point with band energies, 2 runs (10 atoms, bands at 1 k-point): 13 s (49 k-points) and 18 s (81 k-points) on 4 vCPUs (AMD EPYC).", "HSE06 single point with band energies (10 atoms, 49 k-points, bands at 1 k-point): 27 s on 16 vCPUs (AMD EPYC).", "HSE06 single point with band energies (10 atoms, 49 k-points, bands at 3 k-points): 34 s on 16 vCPUs (AMD EPYC).", "HSE06 single point, 4 runs (cell with vacuum): from 68 s (20 atoms, 9 k-points) to 5.0 min (50 atoms, 4 k-points) on 16 vCPUs (AMD EPYC), summing to 12 min.", "Together these used 19 vCPU-hours and 10 s of an H100.", "These runs were for 6 cuts of its faces together."]}}